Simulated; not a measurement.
{"formula": "BaSO4", "space_group": "Pnma", "property": "the elastic constants, and the bulk, shear and Young's moduli", "method": {"name": "small strains, starting from the crystal as relaxed in BLYP", "program": "our DFT code", "run_in": "BLYP", "as_run": ["Our DFT code strained the relaxed crystal, in BLYP."], "by_quantity": ["elastic constant C₁₁, elastic constant C₁₂, elastic constant C₁₃, elastic constant C₃₃, elastic constant C₄₄, elastic constant C₆₆: BLYP; from a calculation that gave no moduli"], "in_general": "The cell is strained slightly along each independent direction, its atoms are relaxed, and the elastic constants are read from the stresses, in the ground state's own method and magnetic order. The moduli are Hill's means for a dense polycrystal at 0 K. They say how a perfect crystal gives at first, and nothing of when it yields or breaks. Our DFT code, VASP or ABINIT gives the forces and stresses, and our own scripts fit the constants to them. Outside our DFT code they also relax the atoms, and they correct VASP's stress for its cutoff."}, "notes": ["Our DFT code strained the relaxed crystal, in BLYP."], "structure": {"cell": {"a": 9.073, "b": 5.664, "c": 7.344}, "sites": [["Ba", "4c", 0.1864, 0.25, 0.1561], ["S", "4c", 0.0603, 0.25, 0.6885], ["O", "4c", 0.1789, 0.25, 0.5464], ["O", "4c", 0.4099, 0.25, 0.8916], ["O", "8d", 0.079, 0.0337, 0.808]], "relaxed_in": "BLYP", "starting_structure": "a measured one from the Crystallography Open Database"}, "values": {"bulk_modulus_in_GPa": null, "shear_modulus_in_GPa": null, "Young's_modulus_in_GPa": null}, "notes_on_the_results": {"notes": ["Elastic constants in GPa (atoms relaxed under strains of about 1%, x along a and y in the plane of a and b): C₁₁ = 75.6, C₁₂ = 36.4, C₁₃ = 32.8, C₂₂ = 61.9, C₂₃ = 29.0, C₃₃ = 86.2, C₄₄ = −3.3, C₅₅ = 23.3, C₆₆ = 13.9.", "The crystal is mechanically unstable, and has no moduli: the strain ε₄ lowers its energy."], "on_the_method": {"caveats": ["The crystal is mechanically unstable, and has no moduli: the strain ε₄ lowers its energy."]}}, "run_times": {"this_calculation": ["Our DFT code, BLYP relaxation in a fixed cell for the elastic constants, 7 runs (24 atoms, 48 k-points): from 10 s (4 steps) to 35 s (12 steps) on 16 vCPUs, summing to 3.1 min."]}}